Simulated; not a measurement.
{"formula": "Cr(BF4)2", "space_group": "C2/c", "property": "surface energy and band edges", "of": {"face": "(1 1 -1)", "termination": "F, with B at 1.33 Å beneath it as cut"}, "method": {"name": "r²SCAN+U (U = 1 eV on Cr) on a slab", "program": "dft", "known_error": "Magnets with a gap are untested, and on ten faces of other crystals ionisation energies were on average 0.8 eV too low in r²SCAN and 0.4 eV off in HSE06, and up to 1.7 and 1.1 too low. No slab in those tests had a U."}, "notes": ["The slab was started in the crystal's magnetic order, and no other was tried at the face.", "The moments are sizes, for each element's outermost atoms, however deep those lie. Each is within a sphere whose radius is about 0.4 of its atom's shortest bond, so a change in that bond at the face changes the value by that alone.", "The cut isn't flat, but goes round some atoms.", "The cut breaks 3.8 Cr–F (2.43 Å) bonds per nm², for the two new faces together.", "In the slab's middle, the orbitals that have a U started from the crystal's own filling. Near its faces they went on from a thinner slab's, which had started from that too. The free atoms were slightly shaken. The outer ions' other fillings weren't searched, and one may lie lower.", "The slab is bare and stoichiometric. A learned potential (PET-OMat) chose its cut and starting positions, from which r²SCAN+U relaxed it, with its middle held. A reconstruction may have been missed.", "The remaining notes are on the crystal's structure and ground state.", "In our tests on five chlorides and bromides, the gap in r²SCAN with a U was up to 1.5 eV too narrow. We have tested no fluoride, whose gap may be several eV too narrow.", "r²SCAN+U can choose the wrong magnetic order, or give one to a crystal that really has none."], "caution": "Some of these results are doubtful; see the notes after them.", "structure": {"cell": {"a": 9.441, "b": 6.618, "c": 9.23, "beta": 112.28}, "sites": [["Cr", "4e", 0, 0.2423, 0.25], ["B", "8f", 0.1963, 0.0189, 0.5624], ["F", "8f", 0.1377, 0.1749, 0.617], ["F", "8f", 0.1431, 0.0323, 0.3941], ["F", "8f", 0.1387, 0.4634, 0.3795], ["F", "8f", 0.1591, 0.1683, 0.1026]], "relaxed_in": "r²SCAN+U (U = 1 eV on Cr)", "starting_structure": "a calculated one from the Alexandria database", "slab": {"atoms": 88, "thickness_A": 20.1, "surface_cell": {"a": 5.76, "b": 9.24, "gamma": 84.4}}}, "values": {"surface_energy_J_per_m2": 0.097, "ionisation_energy_eV": 7.28, "electron_affinity_eV": 5.09, "gap_at_face_eV": 2.19, "tensile_surface_stress_averaged_over_directions_N_per_m": 0.3, "outer_atoms_move_out_from_slab_middle_A": {"F": 0.01}, "moment_within_spheres_of_topmost_atoms_μB": {"Cr": 3.16}, "their_moment_within_spheres_in_the_crystal_μB": {"Cr": 3.2}}, "ground_state": {"method": "r²SCAN+U", "program": "dft", "energy_above_hull_meV_per_atom": 11, "magnetic_order": "ferromagnetic", "kind_of_order_is_decided_in_this_method": false}, "notes_on_the_results": {"notes": ["The face is weakly bound and r²SCAN+U lacks long-range dispersion forces, so its surface energy may be too low.", "A calculation of the band edges in HSE06 failed.", "The remaining notes are on the crystal's structure and ground state.", "The crystal lies 11 meV per atom above another structure of this formula, one from our own calculations in space group C2/m.", "The magnetic order is undecided, since the lowest states are too close to rank with confidence.", "The gap depends on the order: in r²SCAN+U and on the same k-points, another state, with opposed spins and no net moment, has a gap that is 0.08 eV wider."]}, "run_times": {"this_property": ["The learned potential PET-OMat, first guess at the structure, which DFT may not use (22 atoms): 12 s on 4 vCPUs (AMD EPYC).", "The learned potential PET-OMat, screening and relaxations of candidate slabs, 4 runs: from 2.8 min (at most 96 atoms, 1 face) to 8.9 min (at most 96 atoms, 13 faces) on 16 vCPUs, summing to 18 min.", "r²SCAN+U relaxation in a fixed cell, 9 runs (spin-polarised): from 25 s (22 atoms, 60 k-points, 5 steps) to 3.2 min (110 atoms, 6 k-points, cell with vacuum, 7 steps) on 16 vCPUs (AMD EPYC), summing to 11 min.", "r²SCAN+U single point, 12 runs (spin-polarised): from 10 s (22 atoms, 60 k-points) to 2.3 min (110 atoms, 8 k-points, cell with vacuum) on 16 vCPUs (AMD EPYC), summing to 10 min.", "r²SCAN+U single point with band energies, 3 runs (spin-polarised, cell with vacuum): from 1.9 min (66 atoms, 12 k-points, bands at 22 k-points) to 4.7 min (110 atoms, 8 k-points, bands at 17 k-points) on 16 vCPUs (AMD EPYC), summing to 9.7 min.", "r²SCAN+U single point with band energies (22 atoms, 30 k-points, bands at 1 k-point, spin-polarised): 13 s on 4 vCPUs (AMD EPYC).", "HSE06 single point with band energies (22 atoms, 30 k-points, bands at 1 k-point, spin-polarised): 30 s on 16 vCPUs (AMD EPYC).", "HSE06 single point, unfinished (66 atoms, 6 k-points, spin-polarised, cell with vacuum): 13 h on 16 vCPUs (AMD EPYC).", "HSE06 single point, 2 runs (spin-polarised, cell with vacuum): 26 min (44 atoms, 6 k-points) and 49 min (66 atoms, 4 k-points) on 16 vCPUs (AMD EPYC).", "Together these used 233 vCPU-hours.", "These runs were for 3 cuts of its faces together."]}}